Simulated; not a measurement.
{"formula": "MgMnO2", "space_group": "Fd-3m", "property": "refractive index and optical absorption", "method": {"name": "r²SCAN+U by independent particles, moved to HSE06's gap, without excitons, local fields, phonons or spin–orbit coupling", "program": "dft", "known_error": "We have no test on magnets, and in our tests on 54 other crystals with direct gaps over 1.2 eV, it missed the refractive index measured below the gap by 3% on average."}, "notes": ["In a magnet one shift for all transitions is crude, and those within an ion's own shell, which colour many such crystals, are missing.", "The onsets share the error of HSE06's gap. In our tests on eight chalcogenides of divalent manganese, HSE06 missed the measured gap by 0.3 eV on average, and was about 1 eV too narrow in the one oxide.", "The remaining notes are on the crystal's structure and ground state.", "In our tests on oxides of divalent Mn or Ni, the gap in r²SCAN with a U was mostly too narrow, by up to 1.8 eV.", "r²SCAN+U can choose the wrong magnetic order, or give one to a crystal that really has none."], "caution": "Some of these results are doubtful; see the notes after them.", "values": {"refractive_index_at_long_wavelengths": 1.88, "electronic_permittivity": 3.55, "refractive_index_at_589_nm": 1.92, "abbe_number": 38, "onset_of_direct_absorption_at_1_per_μm_eV": 4.49, "onset_above_band_gap_eV": 0.92, "onset_of_direct_absorption_at_10_per_μm_eV": 5.34, "direct_absorption_at_589_nm_per_μm": 0, "efficiency_of_an_ideal_solar_cell_0.5_μm_thick_by_direct_absorption_percent": 0.0}, "structure": {"origin_choice": 2, "cell": {"a": 8.661}, "sites": [["Mg", "16c", 0, 0, 0], ["Mn", "16d", 0.5, 0.5, 0.5], ["O", "32e", 0.2448, 0.2448, 0.2448]], "relaxed_in": "r²SCAN+U (U = 1.7 eV on Mn)", "starting_structure": "a calculated one from the Materials Project"}, "ground_state": {"method": "r²SCAN+U", "program": "dft", "energy_above_hull_meV_per_atom": 19, "magnetic_order": "antiferromagnetic"}, "notes_on_the_results": {"notes": ["Every transition is moved up by 0.84 eV, which makes the least direct gap 3.58 eV, as in HSE06. That is also its band gap.", "The transition across r²SCAN+U's least direct gap is forbidden or nearly so: its Kane energy 2|p|²/m is under 0.01 eV. The first transition at that point whose mean Kane energy is 1 eV or more lies 1.99 eV higher.", "Direct absorption that is under 1 per μm, but can still matter in a thick piece, begins at the least direct gap of 3.58 eV.", "Some polarisation reaches 1 per μm at 4.45 eV, and at 4.55 eV all of them do, a spread of 0.10 eV.", "Up to 11 eV, the mean ε₂, smoothed by 0.1 eV, has peaks of 4.3 at 8.2 eV and 4.0 at 9.6 eV.", "The order of its spins splits polarisations that the given structure makes alike, so the spread of the onsets is unsure, and the birefringence may owe something to that order.", "The remaining notes are on the crystal's structure and ground state.", "In its magnetic order, a distortion shifts atoms by up to 0.02 Å, which is averaged out in the structure that is given."]}, "run_times": {"this_property": ["HSE06 single point (32 atoms, 32 k-points, spin-polarised): 57 s on 16 vCPUs (AMD EPYC).", "r²SCAN+U single point with independent-particle optics (32 atoms, 108 k-points, 267 bands, k·p interpolation between the k-points, spin-polarised): 2.6 min on 16 vCPUs (AMD EPYC).", "r²SCAN+U single point with independent-particle optics (32 atoms, 108 k-points, 1 k-point for the optics, 86 empty bands, spin-polarised): 67 s on 16 vCPUs (AMD EPYC).", "Together these used 74 vCPU-minutes."]}}